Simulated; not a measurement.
{"material": "HfO2 with Be on 3.12% of the cation sites and compensating vacancies on 1.56% of the O sites, as a (001) film at -2% biaxial strain", "series": ["HfO2 with 1 X on cation sites and 1 anion vacancy, in a cell of 32 formula units, as a (001) film at -2% strain: the element X changes", "Fluorite oxides with 1 Be on cation sites and 1 anion vacancy, in a cell of 32 formula units, as a (001) film at -2% strain: the host changes", "HfO2 with 1 Be on cation sites and 1 anion vacancy, in a cell of 32 formula units, as a (001) film: the strain changes"], "method": "Plane-wave PAW DFT in our DFT code, with static nuclei, in a neutral periodic cell of 32 formula units, Hf31BeO63. Structures were searched with the learned potential PET-MAD, which also proposed the steps, and relaxed on r²SCAN+rVV10's forces at the k-point (¼, ¼, ¼). Values in r²SCAN, PBEsol and LDA are each relaxed again in that functional, on its own lattice, and HSE06's are single points on the r²SCAN+rVV10 structures. Energies, gaps and charges are taken on four k-points that include Γ, after a search for lower electronic states, which also tries spin in the main method, and in the others if the gap is narrow. A gap is between the last filled and the first empty level there, a defect's included. The smooth cutoff is centred at 570 eV, or 510 eV in HSE06. The film is a bulk cell with no surfaces, whose plane is held at this strain from the same composition's stress-free polar phase (positive is tensile). It can stretch and shear out of that plane. The polar phase's long axis is a, its polar and spacer layers alternate along b, and its polar axis is c. Space groups are those of the pure oxides. The starting state was tested for a plateau by relaxing its atoms further, towards 0.001 eV/Å, and then its cell if they moved, and any fall of over 0.5 meV per formula unit was kept. The reversed states and any minimum on a route weren't tested so. The cations are in one fixed quasi-random arrangement. Coordinations are Hoppe's effective ones, with their weighted bond lengths. The dopants' and vacancies' sites aren't searched again in the reversed state, so it can differ in energy. Uniform reversal is a climbing elastic band on which the rows of anions along c are held in step, as is the ions' net shift along a and b. The atoms are otherwise free. A barrier is its top over the starting state. That top wasn't tested for a second unstable direction, so a lower way may lie beside it. The polarisation is half the charge that a reversal moves along c, by Berry phases. Those phases, and the images' and the reversed state's energies, are at (¼, ¼, ¼). The steepest slope is the field along c at which the band's own path would run downhill throughout. Nothing is relaxed in a field, so it only estimates the intrinsic coercive field. Real films switch by nuclei and moving walls, at lower fields. The free path holds no atoms, and its barrier depends on the cell's size. It was searched with PET-MAD, on which its way between the saddles rests. The other methods have only the saddle that is highest in the main one.", "known_errors": ["The checks against measurements give mean differences, for r²SCAN+rVV10 unless another method is named. Our marks were set beforehand. A value's is in brackets, and changes between compositions or stresses have to be within 50% of their size, with 80% going the right way.", "The polarisation by the tetragonal route, against spontaneous ones inferred from Y-doped HfO2 films: 12% off on 3 values (mark 20%). This met our marks.", "That polarisation, against √3 times the remanent one of (111) HfO2 films with Ce, Y or Zr: 2.1 times as large on 5 values (mark 20%); the changes are 46% off; 2 of 2 go the right way. This missed our marks. A remanent value counts only the part of a film that is polar and switches.", "The steepest slope of a uniform reversal's energy against its polarisation, on the route where it's least, against the coercive fields along c of (111) HfO2 films with Ce, Y or Zr: 7.7 times as large on 5 values (mark 50%). This missed our marks. Films switch by nuclei and moving walls.", "Barriers have no measured values. Other dopants weren't checked, nor the effects of vacancies or strain.", "VASP's r²SCAN+rVV10 differs by 4% on 22 barriers (of 74 meV per formula unit on average).", "In undoped crystals, on 24 barriers (of 106 meV per formula unit on average), the differences from the RPA are 5% for r²SCAN+rVV10, 7% for r²SCAN, 5% for PBEsol, 9% for LDA and 12% for HSE06.", "The free path is searched twice, the second time harder, and the lower sound one is kept. ", "Our DFT code warns that the Berry phases' mesh is coarse, but 2×2×4 k-points changed 15 polarisations by 0.3% at most.", "Another quasi-random arrangement of the dopants changed 48 uniform barriers by 11% on average, and 37 meV per formula unit at most."], "doubts": ["Some of these results are doubtful; see the notes after them."], "starting_state": {"r²SCAN+rVV10": {"a_b_c_A": [5.127, 4.932, 5.101], "angles_deg": [90.4, 90.0, 90.0], "volume_per_cation_site_A3": 32.24, "by_element": {"Be": {"coordination": 3.0, "bond_A": 1.563, "bader_charge_e": 1.76}, "Hf": {"coordination": 6.7, "bond_A": 2.111, "bader_charge_e": 2.72}, "O": {"coordination": 3.3, "bond_A": 2.085, "bader_charge_e": -1.37}}, "mean_anion_shifts_from_fluorite_A": {"tetragonal_along_a": 0.34, "polar_along_c": 0.278, "antipolar_along_c": 0.295}, "mean_stress_in_the_plane_GPa": -9.9}, "gap_eV": {"r²SCAN+rVV10": 4.25, "HSE06": 5.44}}, "uniform_reversal": {"by the tetragonal structure": {"motion": "The threefold oxygens go back through their fluorite sites, and the same layers end polar.", "polarisation_uC_per_cm2": {"r²SCAN+rVV10": 55.7, "r²SCAN": 54.2, "PBEsol": 55.9, "LDA": 57.6}, "steepest_slope_as_a_field_there_and_back_MV_per_cm": {"r²SCAN+rVV10": [15.9, 13.8], "r²SCAN": [15.3, 13.8], "PBEsol": [14.6, 12.9], "LDA": [16.7, 16.5]}, "r²SCAN+rVV10": {"tetragonal_minimum": "a distorted one, in which only 55% of the Hf and Zr that could have eight bonds keep them", "anions'_mean_travel_against_the_cations_A": 0.561, "effective_charge_of_an_anion_over_that_travel_e": -2.03, "images": {"charge_switched_uC_per_cm2": [0.0, 7.9, 17.4, 28.0, 39.2, 51.8, 62.6, 72.4, 84.8, 92.7, 100.0, 107.4, 111.4], "largest_force_left_eV_per_A": 0.04}}, "top": {"r²SCAN+rVV10": {"a_b_c_A": [5.127, 4.932, 5.112], "angles_deg": [90.0, 91.3, 90.0], "volume_per_cation_site_A3": 32.31, "by_element": {"Be": {"coordination": 3.0, "bond_A": 1.589, "bader_charge_e": 1.76}, "Hf": {"coordination": 6.5, "bond_A": 2.108, "bader_charge_e": 2.73}, "O": {"coordination": 3.2, "bond_A": 2.087, "bader_charge_e": -1.37}}, "mean_anion_shifts_from_fluorite_A": {"tetragonal_along_a": 0.29, "polar_along_c": 0.132, "antipolar_along_c": 0.124}, "mean_stress_in_the_plane_GPa": -10.5}, "gap_eV": {"r²SCAN+rVV10": 4.79, "HSE06": 5.99}}}, "with the layers changing roles": {"motion": "The spacer layers turn polar as the polar ones turn into spacers. Halfway is the Pbcn structure, or the tetragonal one where the antipolar shift vanishes.", "polarisation_uC_per_cm2": {"r²SCAN+rVV10": 53.1, "r²SCAN": 51.5, "PBEsol": 53.2, "LDA": 55.1}, "steepest_slope_as_a_field_there_and_back_MV_per_cm": {"r²SCAN+rVV10": [15.2, 16.3], "r²SCAN": [15.1, 16.2], "PBEsol": [13.8, 15.3], "LDA": [13.5, 14.8]}, "antipolar_shift_near_halfway_A": {"r²SCAN+rVV10": 0.01, "r²SCAN": 0.01, "PBEsol": 0.01, "LDA": 0.01}, "r²SCAN+rVV10": {"anions'_mean_travel_against_the_cations_A": 0.527, "effective_charge_of_an_anion_over_that_travel_e": -2.06, "images": {"charge_switched_uC_per_cm2": [0.0, 9.8, 21.3, 34.3, 43.2, 51.7, 56.6, 64.2, 72.8, 81.2, 89.6, 98.0, 106.2], "largest_force_left_eV_per_A": 0.04}}, "top": {"r²SCAN+rVV10": {"a_b_c_A": [5.127, 4.932, 5.098], "angles_deg": [90.4, 90.8, 90.0], "volume_per_cation_site_A3": 32.22, "by_element": {"Be": {"coordination": 3.0, "bond_A": 1.581, "bader_charge_e": 1.76}, "Hf": {"coordination": 6.5, "bond_A": 2.114, "bader_charge_e": 2.73}, "O": {"coordination": 3.2, "bond_A": 2.092, "bader_charge_e": -1.37}}, "mean_anion_shifts_from_fluorite_A": {"tetragonal_along_a": 0.268, "polar_along_c": 0.099, "antipolar_along_c": 0.084}, "mean_stress_in_the_plane_GPa": -9.6}, "gap_eV": {"r²SCAN+rVV10": 4.77, "HSE06": 5.98}}}, "across the cation planes": {"motion": "The threefold oxygens go on through a plane of cations, by the Pbcm structure. That moves charge the opposite way to the other two routes.", "polarisation_uC_per_cm2": {"r²SCAN+rVV10": 69.9, "r²SCAN": 70.7, "PBEsol": 69.8, "LDA": 70.3}, "steepest_slope_as_a_field_there_and_back_MV_per_cm": {"r²SCAN+rVV10": [21.3, 19.0], "r²SCAN": [21.7, 19.9], "PBEsol": [21.0, 19.3], "LDA": [21.9, 20.0]}, "r²SCAN+rVV10": {"anions'_mean_travel_against_the_cations_A": 0.721, "effective_charge_of_an_anion_over_that_travel_e": -1.98, "images": {"charge_switched_uC_per_cm2": [0.0, 9.4, 19.6, 32.8, 46.0, 56.6, 66.1, 76.1, 84.5, 100.1, 115.5, 129.4, 139.7], "largest_force_left_eV_per_A": 0.04}}, "top": {"r²SCAN+rVV10": {"a_b_c_A": [5.127, 4.932, 5.059], "angles_deg": [89.9, 90.1, 90.0], "volume_per_cation_site_A3": 31.98, "by_element": {"Be": {"coordination": 2.9, "bond_A": 1.564, "bader_charge_e": 1.76}, "Hf": {"coordination": 6.3, "bond_A": 2.107, "bader_charge_e": 2.71}, "O": {"coordination": 3.1, "bond_A": 2.078, "bader_charge_e": -1.36}}, "mean_anion_shifts_from_fluorite_A": {"tetragonal_along_a": 0.396, "polar_along_c": 0.581, "antipolar_along_c": 0.576}, "mean_stress_in_the_plane_GPa": -5.5}, "gap_eV": {"r²SCAN+rVV10": 3.86, "HSE06": 5.04}}}}, "easiest_uniform_route": {"r²SCAN+rVV10": "by the tetragonal structure", "r²SCAN": "by the tetragonal structure", "PBEsol": "by the tetragonal structure", "LDA": "with the layers changing roles", "HSE06": "by the tetragonal structure"}, "lowest_free_path_found": {"search": "PET-MAD relaxed 14 paths, towards 3 reversed states. The one that was kept, by its r²SCAN+rVV10 top, began as the route across the cation planes, taken by single rows of oxygen. It has 7 high summits in PET-MAD, of which r²SCAN+rVV10 refined 1.", "r²SCAN+rVV10": {"barrier_eV_per_cell": 1.27, "barrier_over_the_lowest_uniform_one": 0.65, "rows_of_oxygen_at_the_top": {"under a fifth of the way": 0, "on their way": 4, "over four fifths of the way": 4}}, "top": {"r²SCAN+rVV10": {"a_b_c_A": [5.127, 4.932, 5.114], "angles_deg": [92.3, 90.0, 90.0], "volume_per_cation_site_A3": 32.3, "by_element": {"Be": {"coordination": 3.0, "bond_A": 1.579, "bader_charge_e": 1.76}, "Hf": {"bond_A": 2.108, "bader_charge_e": 2.72}, "O": {"coordination": 3.2, "bond_A": 2.082, "bader_charge_e": -1.36}}, "mean_anion_shifts_from_fluorite_A": {"tetragonal_along_a": 0.314, "polar_along_c": 0.873, "antipolar_along_c": 0.872}, "mean_stress_in_the_plane_GPa": -8.6}, "gap_eV": {"r²SCAN+rVV10": 3.96, "HSE06": 5.09}}}, "r²SCAN+rVV10_structure_at_the_top_by_the_tetragonal_structure": {"cell_A": [[10.254, 0.0, 0.0], [0.0, 9.863, 0.0], [-0.238, -0.005, 10.222]], "fractional_positions": {"Be": "0.0501 0.9367 0.9936", "Hf": "0.0051 0.0094 0.5107; 0.0135 0.2669 0.2756; 0.9886 0.2362 0.7719; 0.0044 0.5028 0.0063; 0.9997 0.5058 0.5201; 0.0024 0.7592 0.2613; 0.9910 0.7544 0.7723; 0.2353 0.0052 0.2574; 0.2343 0.0087 0.7622; 0.2616 0.2360 0.0077; 0.2579 0.2426 0.5106; 0.2430 0.5067 0.2648; 0.2335 0.4991 0.7664; 0.2683 0.7413 0.0097; 0.2474 0.7457 0.5149; 0.5167 0.0026 0.0084; 0.5038 0.0130 0.5066; 0.4888 0.2636 0.2636; 0.4883 0.2560 0.7559; 0.5141 0.5088 0.0009; 0.5079 0.5174 0.4997; 0.4820 0.7572 0.2673; 0.4850 0.7476 0.7534; 0.7377 0.9887 0.2717; 0.7332 0.0127 0.7568; 0.7484 0.2535 0.9970; 0.7570 0.2468 0.4965; 0.7530 0.4974 0.2506; 0.7382 0.5102 0.7504; 0.7677 0.7535 0.0108; 0.7630 0.7447 0.5086", "O": "0.1525 0.1655 0.1612; 0.1135 0.1317 0.4002; 0.1363 0.1437 0.6444; 0.1077 0.1250 0.8975; 0.0865 0.4180 0.1691; 0.1485 0.3824 0.4059; 0.0752 0.3963 0.6722; 0.1573 0.3856 0.9182; 0.1588 0.6622 0.1593; 0.1041 0.6318 0.4023; 0.1387 0.6409 0.6518; 0.1108 0.6332 0.9005; 0.0792 0.9164 0.1470; 0.1475 0.8823 0.3937; 0.0805 0.8943 0.6559; 0.1677 0.8809 0.9044; 0.4122 0.1261 0.1311; 0.3599 0.1257 0.3800; 0.3864 0.1171 0.6321; 0.3602 0.1075 0.8843; 0.3388 0.3676 0.1601; 0.3982 0.3719 0.4095; 0.3256 0.3559 0.6659; 0.4086 0.3558 0.9114; 0.4051 0.6185 0.1384; 0.3562 0.6274 0.3896; 0.3860 0.6124 0.6329; 0.3606 0.6098 0.8866; 0.3391 0.8724 0.1530; 0.3961 0.8710 0.4087; 0.3268 0.8589 0.6636; 0.4233 0.8500 0.9147; 0.6869 0.1072 0.1196; 0.6088 0.1311 0.3753; 0.6372 0.1462 0.6264; 0.6011 0.1381 0.8808; 0.6010 0.3688 0.1343; 0.6481 0.3845 0.3884; 0.5775 0.4003 0.6476; 0.6512 0.3908 0.8865; 0.6607 0.6147 0.1159; 0.6114 0.6333 0.3680; 0.6357 0.6437 0.6239; 0.6097 0.6390 0.8734; 0.5904 0.8804 0.1615; 0.6480 0.8869 0.4203; 0.5730 0.9056 0.6685; 0.6742 0.9001 0.9148; 0.8665 0.1239 0.3629; 0.8852 0.1163 0.6276; 0.8485 0.1284 0.8776; 0.8527 0.3352 0.1559; 0.9010 0.3705 0.4064; 0.8288 0.3645 0.6468; 0.9018 0.3691 0.9020; 0.9062 0.6128 0.1416; 0.8570 0.6175 0.3863; 0.8896 0.6215 0.6392; 0.8582 0.6212 0.8843; 0.8378 0.8502 0.1772; 0.9012 0.8672 0.4171; 0.8282 0.8556 0.6769; 0.9307 0.8607 0.9332"}}, "notes_on_the_results": {"doubts": ["In PET-MAD the free path passes through a structure 47 meV per formula unit below both polar states. The barrier that is given counts from the start, and the climb out of that structure is larger."]}, "run_times": ["tighter r²SCAN+rVV10 relaxations of the phases in our DFT code, 7 runs (95 atoms): 75 to 641 s each on 8 vCPUs (AMD EPYC 9755, Intel Xeon).", "one route's r²SCAN+rVV10 relaxations and elastic bands in our DFT code, with starts and steps from PET-MAD, 4 runs (95 atoms): 940 to 1,464 s each on 8 vCPUs (AMD EPYC 9755).", "a search for paths with PET-MAD, and its r²SCAN+rVV10 saddles in our DFT code, 2 runs (95 atoms): 1,701 to 2,619 s each on 16 vCPUs (AMD EPYC 9755).", "r²SCAN+rVV10 single points in our DFT code, with a search for lower electronic states and Bader charges (95 atoms): 3,128 s on 8 vCPUs (AMD EPYC 9755).", "the phases, bands and saddle relaxed again in r²SCAN, in our DFT code, with steps from PET-MAD (95 atoms): 3,957 s on 8 vCPUs (AMD EPYC 9755).", "tighter r²SCAN relaxations of the phases in our DFT code (95 atoms): 614 s on 8 vCPUs (AMD EPYC 9755).", "r²SCAN single points in our DFT code, with a search for lower electronic states (95 atoms): 1,205 s on 8 vCPUs (AMD EPYC 9755).", "the phases, bands and saddle relaxed again in PBEsol, in our DFT code, with steps from PET-MAD (95 atoms): 1,677 s on 8 vCPUs (AMD EPYC 9755).", "tighter PBEsol relaxations of the phases in our DFT code (95 atoms): 308 s on 8 vCPUs (AMD EPYC 9755).", "PBEsol single points in our DFT code, with a search for lower electronic states (95 atoms): 270 s on 8 vCPUs (AMD EPYC 9755).", "the phases, bands and saddle relaxed again in LDA, in our DFT code, with steps from PET-MAD (95 atoms): 2,654 s on 8 vCPUs (AMD EPYC 9755).", "tighter LDA relaxations of the phases in our DFT code (95 atoms): 223 s on 8 vCPUs (AMD EPYC 9755).", "LDA single points in our DFT code, with a search for lower electronic states (95 atoms): 311 s on 8 vCPUs (AMD EPYC 9755).", "HSE06 single points in our DFT code, with a search for lower electronic states (95 atoms): 105 s on one H100.", "r²SCAN+rVV10 single points in our DFT code, with a search for lower electronic states and Berry phases (95 atoms): 3,010 s on 8 vCPUs (AMD EPYC 9755).", "r²SCAN single points in our DFT code, with a search for lower electronic states and Berry phases (95 atoms): 3,195 s on 8 vCPUs (AMD EPYC 9755).", "PBEsol single points in our DFT code, with a search for lower electronic states and Berry phases (95 atoms): 960 s on 8 vCPUs (AMD EPYC 9755).", "LDA single points in our DFT code, with a search for lower electronic states and Berry phases (95 atoms): 689 s on 8 vCPUs (AMD EPYC 9755)."]}